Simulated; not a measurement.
{"material": "amorphous Hf₄₁Si₃₂Al₂₇ oxide", "family": "amorphous high-κ oxides", "design": {"base": "Hf", "second": "Al", "second_percent": 27, "third": "Si", "third_percent": 32, "fourth": null, "fourth_percent": 0, "nitrogen": 0}, "nominal_atomic_percent": {"Al": 9.42, "Hf": 14.31, "O": 65.1, "Si": 11.17}, "method": "One cell of this glass, which learned potentials quenched from the melt and DFT then relaxed. One cell's values scatter about the glass's. Springs kept the hot anions from pairing. So fast a quench leaves more disorder than a real glass has, and the composition may really crystallise or unmix. VASP then calculated the cells in r²SCAN+rVV10 at one k-point, without spin. A cell counts as relaxed if no force is over 0.15 eV/Å. A learned potential proposes how the ions follow a strain or a field, and directions in which it slides are pinned. That can leave one cell's modulus a fifth too high. The moduli are Voigt's averages, an upper bound. Neighbours are counted within 1.32 times the cation's usual distance to its three nearest anions, and their means are over the cations. The mean bond length averages each kind of bond's median. The formation energy is from the elements' crystals and molecules, whose runs had their own cutoff and k-meshes, with no correction. The electrons' responses are plain r²SCAN's. The spectrum is of independent electrons on a finer mesh, with the empty bands raised by HSE06's shift. Tauc's line is fitted where α is 30,000 to 200,000 per cm, and no gap is given where it ends well below the cells' lowest transitions. The index is at 633 nm, from ε∞ in a finite field, with that spectrum's dispersion.", "check_against_measurements": {"summary": "Against measurements on dense films and bulk glasses of oxides and oxynitrides, this method's mean error, and its root-mean-square error in a change, were: density 1% low and 5% (45 cases); Young's modulus 18% low and 21% (29 cases); index 1% high and 3% (34 cases); dielectric constant κ 3% low and 37% (76 cases); Tauc gap 13% low and 23% (31 cases, and 1 with no value). Over amorphous materials of all sorts, they were 1% high and 2% for 50 bond lengths, and 1% high and 13% for 53 coordination numbers. No formation energy or thermal conductivity was compared.", "properties": {"density": {"bar": "met", "least_change_taken_as_resolved": "12%"}, "Young's modulus": {"bar": "missed, with an error in a change of 21% (23% among films), against a bar of 11% and 64% for predicting no change", "least_change_taken_as_resolved": "26%"}, "refractive index": {"bar": "missed, with an error in a change of 4.1% among films, against a bar of 3.5% and 19% for predicting no change", "least_change_taken_as_resolved": "7%"}, "dielectric constant κ": {"bar": "missed, with an error in a change of 37% (45% among films), against a bar of 15% and 90% for predicting no change", "least_change_taken_as_resolved": "57%"}, "Tauc gap": {"bar": "missed, with an error in a change of 23%, against a bar of 9% and 39% for predicting no change", "least_change_taken_as_resolved": "26%"}, "mean bond length": {"bar": "missed, with an error in a change of 2.7% among films, against a bar of 2% and 22% for predicting no change", "least_change_taken_as_resolved": "4%"}, "mean coordination number": {"bar": "missed, with an error in a change of 13% (15% among films), against a bar of 10% and 69% for predicting no change", "least_change_taken_as_resolved": "17%"}}}, "atoms_in_the_cell": {"Al": 10, "Hf": 15, "O": 67, "Si": 11}, "density_g_per_cm3": 5.48, "youngs_modulus_gpa": 120.098, "mean_coordination": 5.083, "mean_bond_length_angstrom": 1.922, "formation_energy_ev_per_atom": -3.334, "static_dielectric_constant": 9.223, "refractive_index": 1.776, "tauc_gap_ev": 5.862, "bulk_modulus_gpa": 83.871, "shear_modulus_gpa": 47.607, "electronic_dielectric_constant": 3.091, "hse06_gap_between_levels_at_gamma_ev": 5.773, "failures": [], "structure_from_the_learned_potential": {"cubic_cell_side_angstrom": 10.959, "positions_angstrom": {"Al": [[8.183, 7.453, 1.583], [9.624, 3.461, 1.692], [9.008, 1.657, 9.986], [3.423, 6.851, 5.235], [0.22, 8.073, 2.25], [4.759, 10.721, 7.747], [3.588, 0.099, 10.05], [1.914, 0.901, 7.366], [6.838, 2.052, 7.326], [0.344, 7.092, 5.285]], "Hf": [[5.202, 5.119, 7.863], [3.047, 5.38, 10.546], [6.289, 10.266, 2.317], [9.912, 8.522, 8.684], [1.665, 5.078, 2.759], [6.436, 7.966, 6.626], [8.579, 1.962, 4.461], [0.883, 2.072, 3.832], [9.7, 3.501, 6.966], [9.056, 0.155, 1.64], [4.704, 1.418, 5.188], [1.119, 6.091, 8.148], [2.341, 3.768, 6.46], [7.145, 10.45, 9.651], [7.842, 5.164, 4.136]], "O": [[4.817, 9.045, 1.786], [1.075, 5.883, 0.939], [3.447, 1.459, 0.084], [4.156, 10.363, 6.073], [0.23, 3.731, 2.522], [0.278, 0.421, 7.169], [7.288, 6.146, 5.94], [2.197, 7.163, 9.622], [9.103, 5.261, 7.764], [8.053, 8.484, 9.699], [9.143, 10.889, 10.523], [6.224, 9.62, 7.74], [1.878, 6.426, 5.996], [7.664, 0.634, 3.068], [3.807, 6.861, 0.691], [8.488, 3.532, 3.058], [6.517, 3.722, 7.706], [1.102, 0.165, 4.399], [10.182, 2.66, 9.018], [5.611, 8.388, 10.337], [3.225, 9.337, 10.606], [8.503, 7.854, 7.136], [2.82, 3.949, 1.11], [4.329, 4.22, 5.937], [0.627, 9.293, 9.539], [9.076, 10.221, 7.924], [4.326, 2.835, 3.812], [0.529, 4.433, 7.079], [7.527, 1.406, 9.011], [4.708, 6.869, 6.493], [2.99, 10.922, 8.374], [9.633, 4.77, 0.522], [8.321, 3.748, 5.574], [5.196, 10.926, 9.504], [6.019, 8.854, 4.863], [10.084, 1.372, 2.961], [1.766, 3.878, 4.515], [0.754, 6.797, 3.441], [5.183, 1.396, 7.246], [2.992, 5.082, 7.98], [1.15, 4.567, 9.69], [6.677, 1.747, 5.36], [10.424, 9.675, 2.764], [8.181, 6.705, 3.09], [6.754, 0.099, 0.616], [1.348, 8.525, 1.031], [9.785, 6.133, 5.353], [8.713, 1.586, 6.847], [1.766, 2.459, 8.266], [9.929, 7.335, 1.175], [0.164, 8.772, 5.061], [1.035, 2.287, 10.895], [0.038, 7.526, 7.313], [9.053, 2.112, 0.714], [4.744, 4.91, 9.79], [10.539, 6.688, 9.714], [3.518, 5.597, 3.857], [6.424, 6.7, 8.541], [7.923, 9.179, 1.87], [9.52, 10.823, 5.198], [2.11, 1.708, 2.317], [3.426, 8.393, 4.436], [5.964, 4.886, 3.815], [4.788, 10.838, 3.767], [10.494, 2.525, 5.325], [2.696, 1.789, 6.004], [7.283, 6.615, 0.328]], "Si": [[2.397, 2.337, 0.902], [9.695, 0.24, 6.818], [1.711, 8.545, 10.446], [4.385, 8.325, 0.453], [4.52, 9.502, 4.735], [4.556, 4.354, 4.28], [0.794, 3.002, 9.468], [10.824, 10.13, 4.336], [8.782, 6.333, 6.628], [6.851, 7.37, 9.961], [10.539, 6.047, 0.266]]}}, "structure_relaxed_by_dft": {"cubic_cell_side_angstrom": 10.946, "positions_angstrom": {"Al": [[8.175, 7.444, 1.595], [9.609, 3.461, 1.686], [8.988, 1.655, 9.974], [3.413, 6.846, 5.23], [0.217, 8.063, 2.249], [4.757, 10.703, 7.744], [3.585, 0.095, 10.035], [1.905, 0.895, 7.36], [6.828, 2.054, 7.315], [0.338, 7.081, 5.291]], "Hf": [[5.201, 5.12, 7.855], [3.051, 5.366, 10.511], [6.286, 10.267, 2.314], [9.901, 8.518, 8.68], [1.667, 5.074, 2.751], [6.433, 7.96, 6.607], [8.566, 1.958, 4.448], [0.879, 2.07, 3.827], [9.69, 3.496, 6.962], [9.038, 0.156, 1.625], [4.695, 1.412, 5.19], [1.103, 6.083, 8.138], [2.339, 3.765, 6.456], [7.147, 10.43, 9.618], [7.844, 5.156, 4.136]], "O": [[4.811, 9.041, 1.789], [1.075, 5.883, 0.935], [3.453, 1.464, 0.072], [4.163, 10.345, 6.066], [0.228, 3.725, 2.52], [0.266, 0.421, 7.167], [7.273, 6.136, 5.941], [2.188, 7.154, 9.607], [9.107, 5.258, 7.773], [8.049, 8.466, 9.694], [9.146, 10.87, 10.49], [6.229, 9.613, 7.728], [1.875, 6.409, 5.994], [7.654, 0.633, 3.074], [3.791, 6.844, 0.689], [8.477, 3.529, 3.051], [6.516, 3.726, 7.689], [1.095, 0.161, 4.4], [10.164, 2.654, 9.011], [5.603, 8.367, 10.324], [3.228, 9.32, 10.592], [8.491, 7.848, 7.134], [2.81, 3.945, 1.103], [4.326, 4.225, 5.938], [0.633, 9.296, 9.524], [9.04, 10.208, 7.91], [4.319, 2.831, 3.814], [0.532, 4.424, 7.065], [7.52, 1.407, 8.989], [4.701, 6.872, 6.482], [2.99, 10.902, 8.359], [9.625, 4.762, 0.513], [8.309, 3.744, 5.573], [5.197, 10.905, 9.502], [6.009, 8.844, 4.839], [10.072, 1.365, 2.955], [1.77, 3.871, 4.51], [0.749, 6.786, 3.44], [5.173, 1.392, 7.241], [2.984, 5.079, 7.993], [1.138, 4.559, 9.679], [6.669, 1.747, 5.355], [10.401, 9.665, 2.753], [8.21, 6.709, 3.109], [6.798, 0.106, 0.615], [1.347, 8.522, 1.034], [9.774, 6.108, 5.357], [8.698, 1.59, 6.831], [1.759, 2.45, 8.259], [9.915, 7.331, 1.169], [0.136, 8.755, 5.049], [1.033, 2.273, 10.89], [0.033, 7.529, 7.292], [9.049, 2.105, 0.711], [4.764, 4.906, 9.782], [10.525, 6.693, 9.698], [3.51, 5.593, 3.859], [6.423, 6.699, 8.522], [7.906, 9.163, 1.877], [9.498, 10.815, 5.187], [2.119, 1.696, 2.321], [3.404, 8.386, 4.427], [5.963, 4.89, 3.812], [4.773, 10.835, 3.754], [10.482, 2.525, 5.32], [2.688, 1.781, 5.996], [7.274, 6.601, 0.343]], "Si": [[2.402, 2.33, 0.905], [9.671, 0.241, 6.81], [1.712, 8.537, 10.433], [4.379, 8.308, 0.459], [4.505, 9.495, 4.713], [4.556, 4.352, 4.277], [0.786, 2.992, 9.464], [10.799, 10.116, 4.323], [8.77, 6.324, 6.632], [6.845, 7.35, 9.956], [10.527, 6.045, 0.264]]}}, "run_times": ["melt and quench on the learned potential PET-MAD-S 1.6 (with VASP's single points, to correct its pressure), 5 runs (98 to 103 atoms): 4,512 to 5,065 s each on 4 vCPUs (Intel Xeon).", "r²SCAN+rVV10 relaxation in VASP, 6 runs (98 to 103 atoms): 319 to 1,050 s each on 16 vCPUs (AMD EPYC).", "r²SCAN response to a field in VASP, 4 runs (98 to 103 atoms): 774 to 1,625 s each on 16 vCPUs (AMD EPYC, Intel Xeon).", "r²SCAN+rVV10 force constants in VASP, 4 runs (98 to 103 atoms): 567 to 991 s each on 16 vCPUs (AMD EPYC, Intel Xeon).", "r²SCAN+rVV10 elastic constants in VASP, with no result: 700 s on 16 vCPUs (AMD EPYC).", "HSE06 levels in VASP, 4 runs (98 to 103 atoms): 161 to 210 s each on 16 vCPUs (AMD EPYC, Intel Xeon).", "r²SCAN optical spectrum in VASP, 4 runs (98 to 103 atoms): 445 to 638 s each on 16 vCPUs (AMD EPYC, Intel Xeon).", "r²SCAN+rVV10 elastic constants in VASP, 5 runs (98 to 103 atoms): 703 to 1,421 s each on 16 vCPUs (AMD EPYC, Intel Xeon).", "melt and quench on the learned potential PET-MAD-S 1.6 (100 atoms): 4,104 s on 4 vCPUs (Intel Xeon)."]}